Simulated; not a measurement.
{"formula": "LiSbS2", "space_group": "R-3", "property": "refractive index and optical absorption", "method": {"name": "r²SCAN by independent particles, moved to HSE06's gap, without excitons, local fields, phonons or spin–orbit coupling", "program": "dft", "known_error": "In our tests on 54 crystals with direct gaps over 1.2 eV, it missed the refractive index measured below the gap by 3% on average, while Abbe numbers were about a quarter too high, and absorption near the edge was often only half the measured."}, "notes": ["Local fields, which are strong in a molecule or a molecular ion, would lower the index most along its bonds, and can halve the birefringence. If p, d or f levels of Sb form a band edge, spin–orbit coupling mixes them, which can brighten a weak or forbidden transition, though not one that parity forbids, and can shrink the spread between polarisations.", "The onsets share the error of HSE06's gap. In our tests on 150 semiconductors to which it gave 1 to 4 eV, HSE06 missed the measured gap by 0.3 eV on average, and was up to about 1 eV too narrow in ionic ones.", "Coordinates of k are in the reciprocal axes of the conventional cell.", "The remaining notes are on the crystal's structure and ground state.", "A real form can lie above another if it is made at high pressure or temperature. DFT can also misrank two forms, as r²SCAN puts rutile above anatase, and hcp Co above bcc.", "The gap in r²SCAN is typically 20 to 30% too narrow, by our tests."], "caution": "The crystal's structure or ground state is in some doubt; see the notes after the results.", "values": {"refractive_index_at_long_wavelengths": 2.73, "electronic_permittivity": 7.47, "refractive_index_at_589_nm": 3.08, "refractive_index_at_589_nm_by_polarisation": {"across c": 3.16, "along c": 2.91}, "birefringence_at_long_wavelengths": 0.24, "birefringence_at_589_nm": 0.246, "abbe_number": null, "onset_of_direct_absorption_at_1_per_μm_eV": 2.35, "onset_above_band_gap_eV": 0.42, "onset_of_direct_absorption_at_10_per_μm_eV": 2.79, "direct_absorption_at_589_nm_per_μm": 0, "efficiency_of_an_ideal_solar_cell_0.5_μm_thick_by_direct_absorption_percent": 11.9}, "structure": {"cell": {"a": 14.029, "c": 9.398}, "sites": [["Li", "18f", 0.0124, 0.4222, 0.1747], ["Sb", "18f", 0.0515, 0.8788, 0.8169], ["S", "18f", 0.0054, 0.5796, 0.338], ["S", "18f", 0.0477, 0.8714, 0.3168]], "relaxed_in": "r²SCAN", "starting_structure": "a calculated one from the Materials Project"}, "ground_state": {"method": "r²SCAN", "program": "dft", "energy_above_hull_meV_per_atom": 16, "magnetic_order": "none"}, "notes_on_the_results": {"notes": ["Every transition is moved up by 0.41 eV, which makes the least direct gap 2.35 eV, as in HSE06. The band gap in HSE06 is 1.93 eV, and without phonons nothing is absorbed between the two.", "The transition across r²SCAN's least direct gap, at a point near k = (0.34, −0.21, 0.12), is weak: its Kane energy 2|p|²/m is 0.29 eV, as a mean over polarisations (0.11 across c and 0.65 along c). The first transition at that point whose mean Kane energy is 1 eV or more lies 1.01 eV higher.", "Some polarisation reaches 1 per μm at 2.35 eV, and at 2.44 eV all of them do, a spread of 0.09 eV. By axis, it is first reached at 2.44 eV across c and 2.35 eV along c.", "Up to 9 eV, the mean ε₂, smoothed by 0.1 eV, has a peak of 14 at 4.1 eV.", "The mean index rises by 0.3809 from 656 to 486 nm, for an Abbe number of 5.5, which doesn't count, since the crystal absorbs at or near those wavelengths.", "Sunlight (AM1.5G) offers 16.3 mA/cm² above the band gap of 1.93 eV, of which a film 500 nm thick on a mirror, with no reflection at its front, absorbs 8.1 by direct transitions. With only the radiative loss of a perfect absorber with that gap, a film's efficiency would be 11.9%. With so indirect a gap a real film also absorbs with a phonon's help, as silicon does, and could be far more efficient.", "The remaining notes are on the crystal's structure and ground state.", "The crystal lies 16 meV per atom above another structure of this formula, one from our own calculations in space group Pnma."]}, "run_times": {"this_property": ["HSE06 single point with band energies (24 atoms, 3×3×3 k-mesh, bands at 6 k-points): 57 s on 16 vCPUs (AMD EPYC).", "r²SCAN single point with independent-particle optics (24 atoms, 28 k-points, 190 bands, k·p interpolation between the k-points): 92 s on 4 vCPUs (AMD EPYC).", "r²SCAN single point with independent-particle optics (24 atoms, 28 k-points, 1 k-point for the optics, 40 empty bands): 29 s on 4 vCPUs (AMD EPYC).", "Together these used 23 vCPU-minutes."]}}